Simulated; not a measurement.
{"formula": "ScNbCr4", "space_group": "F-43m", "property": "orbital make-up of the electronic states", "method": {"name": "r²SCAN, with Löwdin's projections of the states", "program": "our DFT code", "known_error": "In our tests on 61 crystals, our DFT code and VASP agreed within 0.05 eV on a centre and 1 point on a share nine times in ten, but another choice of orbitals often changes a share by 10 to 60% of itself, and typically moves a centre by 0.1 eV, or by 0.3 for an early metal's d and 0.7 for a metal's p."}, "notes": ["Our DFT code projects the states on free atoms' orbitals, made orthogonal by Löwdin's method, and our own script averages over energy, so counts and shares are approximate.", "A shell's centre is the mean energy of the middle 80% of its filled states, over all its element's atoms, and its marks are the means around their 10% and 90% points. Its count includes its share of the bonds, so a formally empty shell has one too.", "Energies are from the Fermi level, and states are counted down to −17 eV. A shell may have gaps between its marks, so its centre is a mean and needn't be a level. Weight in a distant band can pull a mark far out, and the centre too.", "Densities of states are of both spins, and are converged to about 5%, except beside narrow peaks and in dips. Those at the Fermi level are averaged over about 0.1 eV, so beside a steep edge they take in its tail.", "The rest of the states lies in shells that aren't named, such as most elements' outer s, or in no orbital, as between the atoms. Most metals' empty p shells aren't projected on, so their neighbours' counts and shares take in part of that weight.", "The d shell of Sc is wide enough to take in part of the neighbours' states, so its weight in the filled states and at the Fermi level can be too high.", "The remaining notes are on the crystal's structure and ground state.", "r²SCAN puts the magnetic metals Cr, Fe and Co too low in energy beside many of their compounds, so one that has been made can seem unstable, most of all where that element is among its competing phases.", "r²SCAN can give a metal moments that are too large, or that the real one lacks, and can choose the wrong order."], "caution": "The crystal's structure or ground state is in some doubt; see the notes after the results.", "structure": {"cell": {"a": 7.103}, "sites": [["Sc", "4a", 0, 0, 0], ["Nb", "4c", 0.25, 0.25, 0.25], ["Cr", "16e", 0.625, 0.625, 0.625]], "relaxed_in": "r²SCAN", "starting_structure": "a calculated one from the Alexandria database"}, "values": {"filled_shells": {"Sc 3d": {"electrons_per_atom": 1.8, "centre_eV": -1.48, "lower_mark_eV": -3.4, "upper_mark_eV": -0.3}, "Nb 4d": {"electrons_per_atom": 4.3, "centre_eV": -1.63, "lower_mark_eV": -3.4, "upper_mark_eV": -0.4}, "Cr 3d": {"electrons_per_atom": 5.1, "centre_eV": -1.78, "lower_mark_eV": -3.2, "upper_mark_eV": -0.5}}, "states_at_the_fermi_level_per_eV_per_atom": 0.4, "mean_states_per_eV_per_atom_in_ranges_from_the_fermi_level": {"−1.5 to 0 eV": 1.41, "−0.3 to 0 eV": 0.91, "0 to 0.3 eV": 0.44, "0 to 1.5 eV": 0.98}, "shares_at_the_fermi_level_percent": {"Cr 3d": 61, "Nb 4d": 15, "Sc 3d": 11, "the rest": 13}, "states_at_the_fermi_level_per_eV_per_atom_of_its_element": {"Sc 3d": 0.27, "Nb 4d": 0.36, "Cr 3d": 0.36}}, "ground_state": {"method": "r²SCAN", "program": "our DFT code", "energy_above_hull_meV_per_atom": 205, "magnetic_order": "antiferromagnetic", "kind_of_order_is_decided_in_this_method": false}, "notes_on_the_results": {"notes": ["Within 1.5 eV of the Fermi level the density of states, per eV and atom and averaged over about 0.1 eV, is highest (1.83) at the lower end of that range. Within 1.5 eV of the Fermi level it is lowest (0.33) at +0.10 eV.", "The remaining notes are on the crystal's structure and ground state.", "The magnetic order is undecided, since the lowest states are too close to rank with confidence.", "In its magnetic order, a distortion strains the crystal by up to 2.4% and shifts atoms by up to 0.02 Å, which is averaged out in the structure that is given."]}, "run_times": {"this_property": ["Our DFT code, r²SCAN single point with density of states (12 atoms, 245 k-points, 1,521-point k-mesh for the density of states, spin-polarised): 71 s on 16 vCPUs (AMD EPYC)."]}}